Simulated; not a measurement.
{"formula": "Ba6Pd2Ag", "space_group": "P-31m", "property": "Bader charges", "method": {"name": "r²SCAN, with Bader's analysis of the density", "program": "our DFT code", "known_error": "In our tests on over 100 crystals, our DFT code's and VASP's mean charges of an element differed by 0.01 e in the median, and by about 0.3 e at most, in perchlorates, where our DFT code's match a calculation with all the electrons."}, "notes": ["A Bader charge is not an oxidation state: in a salt it's usually smaller, and in an alloy it also counts how the atoms share the space.", "Our own script averages the atoms' charges, and gives any maximum of the density on a bond between two like atoms of a non-metal or metalloid to those atoms.", "Electrons between the atoms, as in an electride, count as an atom's unless the density has a maximum there."], "values": {"mean_charges_e": {"Ba": 0.86, "Pd": -1.75, "Ag": -1.64}, "mean_basin_volumes_Å3": {"Ba": 45.3, "Pd": 46.3, "Ag": 58.9}, "electrons_outside_the_atoms_per_formula_unit": 0.03}, "structure": {"cell": {"a": 7.994, "c": 7.666}, "sites": [["Ba", "6k", 0.3435, 0, 0.2341], ["Pd", "2c", "1/3", "2/3", 0], ["Ag", "1b", 0, 0, 0.5]], "relaxed_in": "r²SCAN", "starting_structure": "a calculated one from the Alexandria database"}, "ground_state": {"method": "r²SCAN", "program": "our DFT code", "energy_above_hull_meV_per_atom": 17, "magnetic_order": "none"}, "notes_on_the_results": {"notes": ["The density has maxima away from the nuclei, whose 0.03 electrons per formula unit belong to no atom."]}, "run_times": {"this_property": ["Our DFT code, r²SCAN single point with Bader charges (9 atoms, 7×7×7 k-mesh): 37 s on 4 vCPUs (Intel Xeon)."]}}